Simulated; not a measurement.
{"formula": "KBa2Br5", "space_group": "Immm", "property": "relaxed structure and formation energy", "method": {"name": "r²SCAN+rVV10", "program": "dft"}, "notes": ["The hull is built from a list of measured and predicted phases of these elements, in the same method. Most of those were relaxed by a learned potential and then loosely by DFT, which in a few left the potential's cell as it was.", "A label such as Br1 counts that element's sites, in the structure's order.", "The formation energy is relative to bcc K, bcc Ba and solid Br₂.", "Our list of phases has no other structure of this formula, so none was compared.", "The gap of a halide in r²SCAN+rVV10 is typically 25 to 35% too narrow, by our tests."], "structure": {"cell": {"a": 4.698, "b": 7.975, "c": 16.346}, "sites": [["K", "2a", 0, 0, 0], ["Ba", "4j", 0.5, 0, 0.3125], ["Br", "2d", 0.5, 0, 0.5], ["Br", "8l", 0, 0.2705, 0.3534]], "relaxed_in": "r²SCAN+rVV10", "before_relaxation": {"source": "a guess, made by putting other elements into a known structure and scaling its cell", "space_group": "Immm", "cell": {"a": 4.866, "b": 7.976, "c": 16.782}, "sites": [["K", "2a", 0, 0, 0], ["Ba", "4j", 0.5, 0, 0.3149], ["Br", "2d", 0.5, 0, 0.5], ["Br", "8l", 0, 0.26, 0.3424]]}}, "values": {"formation_energy_eV_per_atom": -2.3, "energy_above_hull_meV_per_atom": 112, "cohesive_energy_eV_per_atom": 3.9, "band_gap_eV": 4.04, "gap_is_direct": true, "least_direct_gap_eV": 4.04, "density_g_per_cm3": 3.87, "volume_Å3_per_atom": 38.28, "magnetic_order": "none", "dimensions_of_bonding": 3, "is_polar": false, "nearest_neighbours_Å": {"Ba–Br": 3.06, "K–Br": 3.82}, "neighbours": {"K": "10 Br (8 at 3.82 and 2 at 3.99 Å)", "Ba": "7 Br (1 at 3.06, 4 at 3.26 and 2 at 3.27 Å)", "Br1": "2 Ba at 3.06 Å (180° apart) and 2 K at 3.99 Å", "Br2": "3 Ba (2 at 3.26 and 1 at 3.27 Å) and 2 K at 3.82 Å"}, "lowest_mixture_of_other_formulas": [{"formula": "BaBr2", "space_group": "Pnma", "share_of_atoms": 0.75, "formation_energy_eV_per_atom": -2.556, "structure_is_from": "the Materials Project"}, {"formula": "KBr", "space_group": "Fm-3m", "share_of_atoms": 0.25, "formation_energy_eV_per_atom": -1.979, "structure_is_from": "the Materials Project"}], "energy_above_that_mixture_meV_per_atom": 112}, "notes_on_the_results": {"notes": ["DFT reaches this structure both by itself and after a learned potential has taken the relaxation's first steps. No distortion of lower symmetry was looked for, except any that an order of spins or orbitals brings, so the crystal may be unstable against one.", "Through its 7 Br, Ba shares edges with 6 Ba, and a corner with 1 Ba. That count leaves out K.", "No moments survive from a start with parallel spins.", "The band gap is direct, at Γ."], "on_the_method": {"known_error": "On compounds with a large volume per atom in our tests, it missed measured formation enthalpies by 0.06 eV per atom and volumes by 1.7% on average. Its competing phases and elements may have used any of our builds. Put on one zero, their energies agreed within 0.13 meV per atom in nine of ten, but about one magnetic run in fifty ended in another state."}}, "run_times": {"relaxation_and_ground_state": ["The learned potential PET-MAD, first guess at the structure, which DFT may not use (8 atoms): 11 s on 4 vCPUs (AMD EPYC).", "r²SCAN+rVV10 single point, 2 runs (8 atoms, spin-polarised): 8 s (45 k-points) and 15 s (36 k-points) on 4 vCPUs.", "r²SCAN+rVV10 relaxation, 3 runs (8 atoms): from 12 s (24 k-points, 4 steps) to 16 s (45 k-points, 6 steps) on 4 vCPUs (Intel Xeon), summing to 41 s.", "r²SCAN+rVV10 relaxation (8 atoms, 135 k-points, 2 steps): 8 s on 16 vCPUs (Intel Xeon).", "r²SCAN+rVV10 single point with band energies (8 atoms, 45 k-points, bands at 59 k-points): 9 s on 16 vCPUs (Intel Xeon).", "r²SCAN+rVV10 single point with band energies (8 atoms, 45 k-points, bands at 12 k-points): 12 s on 4 vCPUs (Intel Xeon).", "Together these used 10 vCPU-minutes."]}}